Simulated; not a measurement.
{"formula": "SrCaTe4", "space_group": "P4/nbm", "property": "phonon spectrum", "method": {"name": "harmonic phonons by finite displacements in r²SCAN+rVV10", "program": "The DFT code for the forces and phonopy 4.13 for the interpolation, with our own scripts for the force constants and sums", "known_error": "In our tests of r²SCAN on insulators without moments, the highest optical frequency at Γ, without any longitudinal shift, was typically 1.3% from the measured one (91 crystals) and the entropy at 298 K 1.2% (62), with nine in ten within about 6 and 4%, but one soft polar mode was 30% too low."}, "notes": ["The force constants are from frozen waves at 6 distinct wavevectors, on a superlattice that is at least 13 Å across.", "The LO–TO splitting is from Born charges and ε∞ found by perturbation theory with r²SCAN.", "The optical frequencies at Γ are without the shift of the longitudinal modes.", "The sums over the modes are given whether or not the crystal survives to each temperature, and leave out anharmonicity and thermal expansion.", "An instability between the calculated wavevectors could be missed, as could a weak one to a uniform strain.", "The Debye temperature is that of a Debye spectrum with the same mean frequency, and can lie far from the usual one, which rests on the sound waves.", "The dispersion's lines are in the reciprocal axes of the conventional cell, and run from Γ up to the wave that doubles the primitive cell. A point with * is interpolated, which is least sure for the lowest branches, and can make a real mode imaginary. At ζ = 0 the longitudinal modes have their shift for that direction.", "The values leave out spin–orbit coupling."], "caution": "The crystal's structure or ground state is in some doubt; see the notes after the results.", "values": {"has_imaginary_modes": false, "highest_frequency_cm-1": 212, "optical_frequencies_at_gamma_cm-1": [44, 55, 55, 59, 59, 69, 72, 78, 78, 79, 85, 86, 86, 88, 88, 106, 106, 108, 110, 112, 121, 121, 123, 148, 148, 152, 152, 163, 165, 171, 182, 183, 204], "highest_longitudinal_frequency_at_gamma_cm-1": 212, "frequencies_at_zone_boundary_cm-1": {"M": [35, 35, 47, 47, 49, 49, 51, 51, 62, 62, 67, 67, 84, 84, 89, 89, 91, 91, 96, 96, 107, 107, 121, 121, 123, 123, 146, 146, 166, 166, 170, 170, 175, 175, 178, 178], "Z": [39, 39, 40, 40, 58, 60, 62, 62, 65, 65, 68, 68, 70, 72, 84, 84, 85, 85, 110, 110, 114, 114, 122, 122, 122, 146, 146, 152, 152, 152, 158, 168, 174, 182, 183, 209], "A": [41, 41, 41, 41, 58, 58, 62, 62, 68, 68, 72, 72, 74, 74, 75, 75, 95, 95, 97, 97, 116, 116, 118, 118, 129, 129, 144, 144, 158, 158, 164, 164, 175, 175, 176, 176], "R": [47, 47, 51, 51, 60, 60, 61, 61, 65, 65, 72, 72, 82, 82, 82, 82, 90, 90, 90, 90, 116, 116, 117, 117, 129, 129, 149, 149, 151, 151, 168, 168, 178, 178, 178, 178], "X": [47, 47, 58, 58, 60, 60, 63, 63, 64, 64, 72, 72, 77, 77, 79, 79, 84, 84, 92, 92, 113, 113, 119, 119, 122, 122, 150, 150, 157, 157, 172, 172, 178, 178, 179, 179]}, "dispersion_cm-1": {"(ζ, 0, 0)": {"ζ = 0": [0, 0, 0, 44, 55, 55, 59, 59, 69, 72, 78, 78, 79, 85, 86, 86, 88, 88, 106, 108, 108, 110, 112, 121, 121, 123, 147, 152, 152, 163, 165, 171, 171, 182, 183, 204], "ζ = 1/4*": [24, 31, 41, 49, 55, 57, 58, 60, 65, 72, 76, 76, 79, 79, 83, 83, 87, 92, 97, 106, 108, 112, 115, 119, 120, 124, 148, 152, 152, 165, 167, 169, 174, 181, 182, 193], "ζ = 1/2": [47, 47, 58, 58, 60, 60, 63, 63, 64, 64, 72, 72, 77, 77, 79, 79, 84, 84, 92, 92, 113, 113, 119, 119, 122, 122, 150, 150, 157, 157, 172, 172, 178, 178, 179, 179]}, "(ζ, ζ, 0)": {"ζ = 0": [0, 0, 0, 44, 55, 55, 59, 59, 69, 72, 78, 78, 79, 85, 86, 86, 88, 88, 106, 108, 108, 110, 112, 121, 121, 123, 147, 152, 152, 163, 165, 171, 171, 182, 183, 204], "ζ = 1/4*": [24, 34, 49, 51, 51, 60, 61, 64, 64, 67, 73, 74, 75, 77, 80, 82, 88, 94, 97, 100, 107, 117, 118, 118, 119, 125, 145, 149, 157, 166, 168, 170, 175, 180, 181, 186], "ζ = 1/2": [35, 35, 47, 47, 49, 49, 51, 51, 62, 62, 67, 67, 84, 84, 89, 89, 91, 91, 96, 96, 107, 107, 121, 121, 123, 123, 146, 146, 166, 166, 170, 170, 175, 175, 178, 178]}, "(0, 0, ζ)": {"ζ = 0": [0, 0, 0, 44, 55, 55, 59, 59, 69, 72, 78, 78, 79, 85, 86, 86, 88, 88, 106, 106, 108, 110, 112, 121, 121, 147, 147, 151, 152, 152, 163, 170, 171, 182, 183, 212], "ζ = 1/4*": [21, 21, 33, 49, 53, 53, 60, 60, 70, 72, 72, 74, 74, 79, 84, 84, 87, 87, 109, 111, 111, 111, 116, 122, 122, 147, 147, 152, 152, 152, 161, 169, 173, 182, 183, 211], "ζ = 1/2": [39, 39, 40, 40, 58, 60, 62, 62, 65, 65, 68, 68, 70, 72, 84, 84, 85, 85, 110, 110, 114, 114, 122, 122, 122, 146, 146, 152, 152, 152, 158, 168, 174, 182, 183, 209]}}, "density_of_states": {"bin_width_cm-1": 20, "percent_of_modes": [0, 3, 17, 17, 17, 11, 6, 10, 14, 4, 0]}, "mean_frequency_cm-1": 104, "mean_frequency_by_element_cm-1": {"Sr": 105, "Ca": 148, "Te": 93}, "debye_temperature_of_the_mean_frequency_K": 200, "widest_gap_cm-1": 0, "zero_point_energy_meV_per_atom": 19.4, "vibrational_free_energy_meV_per_atom": {"50 K": 18, "100 K": 11, "200 K": -19, "298 K": -60, "600 K": -231, "1000 K": -517}, "vibrational_entropy_J_per_K_mol_atoms": {"50 K": 8.1, "100 K": 19.9, "200 K": 35.4, "298 K": 45.0, "600 K": 62.2, "1000 K": 74.9}, "isochoric_heat_capacity_J_per_K_mol_atoms": {"50 K": 13.1, "100 K": 20.4, "200 K": 23.6, "298 K": 24.3, "600 K": 24.8, "1000 K": 24.9}, "isochoric_specific_heat_at_298_K_J_per_g_K": 0.229, "mean_on_site_force_constant_N_per_m": {"Sr": 62, "Ca": 54, "Te": 80}, "rms_displacement_along_one_axis_at_298_K_Å": {"Sr": 0.113, "Ca": 0.117, "Te": 0.113}, "rms_displacement_along_one_axis_at_0_K_Å": {"Sr": 0.046, "Ca": 0.056, "Te": 0.042}, "rms_displacement_by_axis_at_298_K_Å": {"Sr": {"c": 0.105, "perpendicular to c": 0.117}, "Ca": {"c": 0.109, "perpendicular to c": 0.121}, "Te": {"c": 0.119, "perpendicular to c": 0.111}}}, "structure": {"origin_choice": 2, "cell": {"a": 6.93, "c": 8.159}, "sites": [["Sr", "2a", 0.25, 0.25, 0], ["Ca", "2b", 0.25, 0.25, 0.5], ["Te", "8m", 0.1076, 0.8924, 0.2614]], "relaxed_in": "r²SCAN+rVV10", "starting_structure": "a calculated one from the Alexandria database"}, "ground_state": {"method": "r²SCAN+rVV10", "program": "dft", "energy_above_hull_meV_per_atom": 30, "magnetic_order": "none"}, "notes_on_the_results": {"notes": ["The zone's boundary is listed only where a wave doubles the cell. The softest mode there has 99% of its kinetic energy on Te, and moves the atoms mostly perpendicular to c. Te moves furthest.", "The spectrum has no gap wider than 6 cm⁻¹.", "The remaining notes are on the crystal's structure and ground state.", "In r²SCAN+rVV10, a gap as narrow as this crystal's is often half the real one, or less."]}, "run_times": {"this_property": ["r²SCAN+rVV10 single point (12 atoms, 6×6×6 k-mesh): 34 s on 4 vCPUs (AMD EPYC).", "r²SCAN+rVV10 single point, 27 runs: from 23 s (12 atoms, 6×6×6 k-mesh) to 1.7 min (24 atoms, 108 k-points) on 16 vCPUs (AMD EPYC), summing to 31 min.", "r²SCAN DFPT permittivity and Born charges with their ground state (12 atoms, 64 k-points, further k-points of its own for the field's response): 53 s on 16 vCPUs (AMD EPYC).", "phonopy, phonon spectrum and thermal properties from given force constants (12 atoms): 2 s on 4 vCPUs (AMD EPYC).", "phonopy, phonon density of states from given force constants (12 atoms): 2 s on 4 vCPUs (AMD EPYC).", "phonopy, phonon dispersion from given force constants (12 atoms): 1 s on 4 vCPUs (AMD EPYC).", "Together these used 8.5 vCPU-hours."]}}